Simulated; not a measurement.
{"formula": "C6H15N3O9", "space_group": "P2_1", "property": "spin–orbit splittings at the band edges", "method": {"name": "r²SCAN with spin–orbit coupling", "program": "dft", "known_error": "In our tests on 11 semiconductors with no atom heavier than tellurium, r²SCAN's split-off energies were typically 5% under the measured ones (in Carrier and Wei, arXiv:cond-mat/0403409), while its gaps are usually too narrow, and its spin splittings have had only one test against measurement (Sakano et al., arXiv:1205.3005)."}, "notes": ["The bands, and so the gap, were made self-consistent with spin–orbit coupling, with no atom moved.", "Coordinates of k are in the reciprocal axes of the conventional cell.", "The remaining notes are on the crystal's structure and ground state.", "In a crystal of molecules, the gap in r²SCAN+rVV10 was typically 35 to 45% narrower than by G₀W₀ in our tests."], "structure": {"cell": {"a": 5.847, "b": 8.011, "c": 11.343, "beta": 99.74}, "sites": [["C", "2a", 0.0478, 0, 0.3626], ["C", "2a", 0.2329, 0.8892, 0.4337], ["C", "2a", 0.3001, 0.15, 0.8502], ["C", "2a", 0.3552, 0.1822, 0.9837], ["C", "2a", 0.3897, 0.6492, 0.966], ["C", "2a", 0.4601, 0.8988, 0.3846], ["H", "2a", 0.0332, 0.1184, 0.0251], ["H", "2a", 0.139, 0.5163, 0.8013], ["H", "2a", 0.1145, 0.9357, 0.5943], ["H", "2a", 0.1151, 0.17, 0.8179], ["H", "2a", 0.1696, 0.7605, 0.4275], ["H", "2a", 0.222, 0.9524, 0.0324], ["H", "2a", 0.2564, 0.0981, 0.1382], ["H", "2a", 0.2304, 0.9173, 0.8195], ["H", "2a", 0.3303, 0.0605, 0.5721], ["H", "2a", 0.2918, 0.328, 0.4884], ["H", "2a", 0.3186, 0.3125, 0.002], ["H", "2a", 0.3844, 0.8605, 0.6136], ["H", "2a", 0.3977, 0.2397, 0.8066], ["H", "2a", 0.4206, 0.8743, 0.2888], ["H", "2a", 0.4655, 0.5238, 0.6025], ["O", "2a", 0.0079, 0.958, 0.25], ["O", "2a", 0.0474, 0.6126, 0.5915], ["O", "2a", 0.0683, 0.3628, 0.177], ["O", "2a", 0.1793, 0.449, 0.3599], ["O", "2a", 0.2407, 0.716, 0.0179], ["O", "2a", 0.3518, 0.5554, 0.8752], ["O", "2a", 0.3678, 0.9867, 0.8216], ["O", "2a", 0.3653, 0.2497, 0.2869], ["O", "2a", 0.3759, 0.2788, 0.5623], ["N", "2a", 0.204, 0.3539, 0.2734], ["N", "2a", 0.2055, 0.0787, 0.0483], ["N", "2a", 0.2686, 0.9389, 0.5615]], "relaxed_in": "r²SCAN+rVV10", "starting_structure": "a measured one from the Crystallography Open Database"}, "values": {"r²SCAN_gap_without_the_coupling_eV": 3.96, "r²SCAN_gap_with_the_coupling_eV": 3.96, "valence_top_at": "zone-boundary point k = (0.5, 0, 0)", "conduction_bottom_at": "zone-boundary point k = (0.5, 0, −0.5)", "valence_spin_splitting_meV": 0, "valence_spin_splitting_coefficient_α_eV_Å": "under 0.05", "conduction_spin_splitting_meV": 0, "conduction_spin_splitting_coefficient_α_eV_Å": "under 0.05"}, "ground_state": {"method": "r²SCAN+rVV10", "program": "dft", "energy_above_hull_meV_per_atom": 260, "magnetic_order": "none"}, "notes_on_the_results": {"notes": ["Without the coupling, neither edge is a threefold level that lies clear of the other bands, so no split-off energy is given.", "Spins at the valence edge: the band's two branches lie within 1 meV of each other. Near the zone-boundary point k = (0.5, 0, 0) they have no splitting that is linear in k, or one with a coefficient under 0.05 eV Å. The fit gives about 0.006, which is too small to be resolved here.", "Spins at the conduction edge: the band's two branches lie within 1 meV of each other. Near the zone-boundary point k = (0.5, 0, −0.5) they have no splitting that is linear in k, or one with a coefficient under 0.05 eV Å."]}, "run_times": {"this_property": ["r²SCAN single point, 2 runs (66 atoms): 8 s (24 k-points) and 31 s (84 k-points) on 16 vCPUs.", "r²SCAN single point with band energies, 3 runs (66 atoms, 24 k-points): from 14 s (bands at 16 k-points) to 55 s (bands at 52 k-points) on 16 vCPUs, summing to 2.0 min.", "r²SCAN+SOC single point with band energies (66 atoms, 24 k-points, with a search for the band edges over many further k-points): 5.1 min on 16 vCPUs (Intel Xeon).", "Together these used 2.1 vCPU-hours."]}}